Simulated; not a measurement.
{"series": "Exchange of Me in MMe4 with H2S, in the gas", "what_changes": "the central atom, M", "about": "These values are gathered from the members' own records, and the series may have further members that aren't given here. A pair of members is compared in the methods that have both. The methods disagree on it if two put it in opposite orders, each by more than any stated margin, and it's otherwise too close to tell if one is within that margin. Signs are counted likewise. A percentage is null where the mean size is within the margin. Agreement between methods doesn't show that they're right.", "quantities": [{"quantity": "the reaction's enthalpy at 298 K, in kJ/mol", "methods_and_checks": ["Single points, in Gaussian bases, on PBE0-D3(BJ) structures, with shared vibrational and spin–orbit terms. CCSD(T) is in a triple-zeta basis, with MP2's correction to quadruple zeta. A member may never have been made. The check that follows covers only the members that are marked as within it. On 30 measured exchange enthalpies (nearly all the mean, per ligand, of replacing all of a centre's halides, methyls or hydrides with HF or water), ωB97M-V is off by a mean of 5 kJ/mol (11%), and passes the marks that were set beforehand."], "members": [{"member": "TiMe4", "ωB97M-V": -130.2, "PBE0-D3(BJ)": -135.8, "r²SCAN-D4": -139.7, "ωB97M(2)": -140.2, "CCSD(T)": -136.8}, {"member": "ZrMe4", "ωB97M-V": -140.8, "PBE0-D3(BJ)": -144.0, "r²SCAN-D4": -147.1, "ωB97M(2)": -146.5, "CCSD(T)": -144.8}, {"member": "HfMe4", "note": "In PBE0-D3(BJ), HfMe3(SH) keeps 1 stray imaginary mode, of up to 46i cm⁻¹, which pushing the atoms that way didn't remove.", "ωB97M-V": -137.9, "PBE0-D3(BJ)": -140.6, "r²SCAN-D4": -143.2, "ωB97M(2)": -142.5, "CCSD(T)": -143.3}, {"member": "SiMe4", "ωB97M-V": -64.6, "PBE0-D3(BJ)": -68.6, "r²SCAN-D4": -69.4, "ωB97M(2)": -66.0, "CCSD(T)": -65.4}, {"member": "GeMe4", "ωB97M-V": -68.4, "PBE0-D3(BJ)": -72.6, "r²SCAN-D4": -74.0, "ωB97M(2)": -69.7, "CCSD(T)": -67.5}, {"member": "SnMe4", "ωB97M-V": -88.0, "PBE0-D3(BJ)": -92.3, "r²SCAN-D4": -95.0, "ωB97M(2)": -89.4, "CCSD(T)": -87.3}], "agreement": {"margin": 4.0, "all methods": {"on_each_member's_sign": {"agree": 6, "disagree": 0}, "on_each_pair's_order": {"agree": 12, "disagree": 0, "too_close_to_tell": 3}}, "PBE0-D3(BJ) against ωB97M-V": {"on_each_member's_sign": {"agree": 6, "disagree": 0}, "on_each_pair's_order": {"agree": 13, "disagree": 0, "too_close_to_tell": 2}, "mean_difference": -4.0, "mean_absolute_difference_as_percent_of_the_mean_size": 3.8, "mean_absolute_difference_in_changes_between_members_as_percent_of_their_mean_size": 2.8}, "r²SCAN-D4 against ωB97M-V": {"on_each_member's_sign": {"agree": 6, "disagree": 0}, "on_each_pair's_order": {"agree": 12, "disagree": 0, "too_close_to_tell": 3}, "mean_difference": -6.42, "mean_absolute_difference_as_percent_of_the_mean_size": 6.1, "mean_absolute_difference_in_changes_between_members_as_percent_of_their_mean_size": 4.6}, "ωB97M(2) against ωB97M-V": {"on_each_member's_sign": {"agree": 6, "disagree": 0}, "on_each_pair's_order": {"agree": 12, "disagree": 0, "too_close_to_tell": 3}, "mean_difference": -4.07, "mean_absolute_difference_as_percent_of_the_mean_size": 3.9, "mean_absolute_difference_in_changes_between_members_as_percent_of_their_mean_size": 9.4}, "CCSD(T) against ωB97M-V": {"on_each_member's_sign": {"agree": 6, "disagree": 0}, "on_each_pair's_order": {"agree": 13, "disagree": 0, "too_close_to_tell": 2}, "mean_difference": -2.53, "mean_absolute_difference_as_percent_of_the_mean_size": 2.9, "mean_absolute_difference_in_changes_between_members_as_percent_of_their_mean_size": 9.3}}}, {"quantity": "the saddle point's enthalpy over the separate reactants at 298 K, in kJ/mol", "methods_and_checks": ["Single points, in Gaussian bases, on PBE0-D3(BJ) structures, with shared vibrational and spin–orbit terms. CCSD(T) is in a triple-zeta basis, with MP2's correction to quadruple zeta. A member may never have been made. The check that follows covers only the members that are marked as within it. A check on 9 measured activation energies (of β-hydride elimination from alkyls of B, Al and Ga, and of the decay of SiH4, Si2H6 and GeH4) missed its marks, as only 5 gave a saddle in PBE0. With ωB97M-V added for such saddles, 9 of the same cases give one, and ωB97M-V is off by a mean of 10 kJ/mol (6.3%), and most on Si2H6, whose saddle lies under its products. Its changes between like molecules are 83% off, and too few are clear for a verdict. Any complex of the two reactants isn't calculated here. Where a Lewis acid meets a base such as NH3 or H2O, the barrier from their complex can be higher by 100 kJ/mol or more."], "members": [{"member": "TiMe4", "ωB97M-V": 44.6, "PBE0-D3(BJ)": 25.8, "r²SCAN-D4": 25.4, "ωB97M(2)": 39.0, "CCSD(T)": 36.3}, {"member": "ZrMe4", "ωB97M-V": 24.4, "PBE0-D3(BJ)": 9.7, "r²SCAN-D4": 6.4, "ωB97M(2)": 22.4, "CCSD(T)": 20.8}, {"member": "HfMe4", "note": "In PBE0-D3(BJ), HfMe3(SH) keeps 1 stray imaginary mode, of up to 46i cm⁻¹, which pushing the atoms that way didn't remove.", "ωB97M-V": 26.6, "PBE0-D3(BJ)": 12.2, "r²SCAN-D4": 10.1, "ωB97M(2)": 24.6, "CCSD(T)": 23.3}, {"member": "SiMe4", "ωB97M-V": 216.6, "PBE0-D3(BJ)": 198.8, "r²SCAN-D4": 197.5, "ωB97M(2)": 223.5, "CCSD(T)": 223.4}, {"member": "GeMe4", "ωB97M-V": 204.3, "PBE0-D3(BJ)": 187.7, "r²SCAN-D4": 184.7, "ωB97M(2)": 212.0, "CCSD(T)": 213.7}, {"member": "SnMe4", "ωB97M-V": 151.3, "PBE0-D3(BJ)": 130.9, "r²SCAN-D4": 123.6, "ωB97M(2)": 157.0, "CCSD(T)": 156.4}], "agreement": {"margin": 4.0, "all methods": {"on_each_member's_sign": {"agree": 6, "disagree": 0}, "on_each_pair's_order": {"agree": 14, "disagree": 0, "too_close_to_tell": 1}}, "PBE0-D3(BJ) against ωB97M-V": {"on_each_member's_sign": {"agree": 6, "disagree": 0}, "on_each_pair's_order": {"agree": 14, "disagree": 0, "too_close_to_tell": 1}, "mean_difference": -17.1, "mean_absolute_difference_as_percent_of_the_mean_size": 15.4, "mean_absolute_difference_in_changes_between_members_as_percent_of_their_mean_size": 2.7}, "r²SCAN-D4 against ωB97M-V": {"on_each_member's_sign": {"agree": 6, "disagree": 0}, "on_each_pair's_order": {"agree": 14, "disagree": 0, "too_close_to_tell": 1}, "mean_difference": -20.0, "mean_absolute_difference_as_percent_of_the_mean_size": 18.0, "mean_absolute_difference_in_changes_between_members_as_percent_of_their_mean_size": 3.8}, "ωB97M(2) against ωB97M-V": {"on_each_member's_sign": {"agree": 6, "disagree": 0}, "on_each_pair's_order": {"agree": 14, "disagree": 0, "too_close_to_tell": 1}, "mean_difference": 1.78, "mean_absolute_difference_as_percent_of_the_mean_size": 4.5, "mean_absolute_difference_in_changes_between_members_as_percent_of_their_mean_size": 6.3}, "CCSD(T) against ωB97M-V": {"on_each_member's_sign": {"agree": 6, "disagree": 0}, "on_each_pair's_order": {"agree": 14, "disagree": 0, "too_close_to_tell": 1}, "mean_difference": 1.02, "mean_absolute_difference_as_percent_of_the_mean_size": 5.5, "mean_absolute_difference_in_changes_between_members_as_percent_of_their_mean_size": 8.0}}}]}